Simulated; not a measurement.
{"formula": "Tb2SnI2", "space_group": "R-3m", "property": "electric field gradients and quadrupole couplings", "method": {"name": "r²SCAN+rVV10", "program": "our DFT code", "known_error": "In our tests on 74 crystals, 83 quadrupole couplings of various elements lay typically 10% from the measured ones, and within 25% four times in five, though small ones can be far off."}, "notes": ["The gradients are for atoms at rest. Vzz is the tensor's principal value of largest size. A coupling is the size of eQVzz/h, for the isotope's tabulated quadrupole moment Q (Stone, IAEA, INDC(NDS)-0833, 2021).", "Spin–orbit coupling is left out, which can move the gradients at and beside Sn and I. In our tests it moved some heavy elements' by next to nothing, and Bi's in Bi₂Se₃ by over half.", "Any hyperfine field from the 4f moments of Tb is left out.", "The remaining notes are on the crystal's structure and ground state.", "Tb is calculated as trivalent, with its 4f electrons held in the core, so their moment and levels are left out. Its PAW file is pslibrary's, regenerated with an added f projector that was set by agreement with VASP.", "The ground state's values with spin–orbit coupling are our DFT code's without it, plus the changes that VASP finds in r²SCAN, since our DFT code can't add it with our PAW files that hold 4f electrons in the core."], "caution": "The crystal's structure or ground state is in some doubt; see the notes after the results.", "values": {"sites": {"Tb": {"Vzz_1e21_V_per_m2": null}, "Sn": {"Vzz_1e21_V_per_m2": -0.71, "asymmetry": 0.0}, "I": {"Vzz_1e21_V_per_m2": -2.39, "asymmetry": 0.0, "Vzz_axis": "along c", "isotope": "127I", "quadrupole_coupling_size_MHz": 39.8, "highest_NQR_line_MHz": 12.0}}}, "structure": {"cell": {"a": 4.362, "c": 31.856}, "sites": [["Tb", "6c", 0, 0, 0.3865], ["Sn", "3a", 0, 0, 0], ["I", "6c", 0, 0, 0.2197]], "relaxed_in": "r²SCAN+rVV10", "starting_structure": "a calculated one, made by putting other elements into a structure from the Materials Project or the Crystallography Open Database and relaxing it with the learned potential PET-OMat"}, "ground_state": {"method": "r²SCAN+rVV10", "program": "our DFT code", "energy_above_hull_meV_per_atom": 0, "magnetic_order_without_4f_moments": "none"}, "notes_on_the_results": {"notes": ["In 10²¹ V/m², Vzz comes out as +0.61 (asymmetry 0.00) at Tb. That isn't given as a value, since the 4f electrons are frozen as a round shell, which leaves out their own gradient.", "By Löwdin's projections, I's p orbital along the axis of Vzz holds 1.77 electrons, and the two across it 1.76 each on average. These counts move charge from anions to cations, so they compare only between sites with like neighbours, and to about 0.03 electron. In our tests an imbalance of under 0.2 electron followed the gradient poorly.", "The remaining notes are on the crystal's structure and ground state.", "In r²SCAN+rVV10, a gap as narrow as this crystal's is often half the real one, or less."]}, "run_times": {"this_property": ["Our DFT code, r²SCAN+rVV10 single point with electric field gradients, 2 runs (5 atoms): 15 s (1,250 k-points) and 20 s (2,700 k-points) on 16 vCPUs (Intel Xeon).", "Our DFT code, r²SCAN+rVV10 single point (5 atoms, 675 k-points): 25 s on 4 vCPUs (Intel Xeon).", "Together these used 11 vCPU-minutes."]}}